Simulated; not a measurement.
{"formula": "C11H8N2OPbS", "space_group": "P-1", "property": "effective masses", "method": {"name": "r²SCAN+rVV10 without spin–orbit coupling or phonons, as the bare bands' conductivity masses, averaged over each edge's carriers at 300 K", "program": "The DFT code and BoltzTraP2 26.3.1"}, "notes": ["A carrier's mass is the harmonic mean over directions.", "The distance to the next band is the least at one k-point, among the states within 0.1 eV of the edge.", "Spin–orbit coupling on its heavy atoms can change the masses markedly.", "Coordinates of k are in the reciprocal axes of the conventional cell.", "The remaining notes are on the crystal's structure and ground state.", "In a crystal of molecules, the gap in r²SCAN+rVV10 was typically 35 to 45% narrower than by G₀W₀ in our tests."], "structure": {"cell": {"a": 7.789, "b": 8.309, "c": 8.972, "alpha": 79.71, "beta": 70.4, "gamma": 84.37}, "sites": [["N", "2i", 0.0837, 0.4898, 0.1978], ["N", "2i", 0.2378, 0.8447, 0.117], ["H", "2i", 0.0581, 0.8419, 0.7805], ["H", "2i", 0.0737, 0.2517, 0.6332], ["H", "2i", 0.0913, 0.8074, 0.4391], ["H", "2i", 0.1006, 0.0602, 0.5661], ["H", "2i", 0.1181, 0.2857, 0.9457], ["H", "2i", 0.3073, 0.1984, 0.3459], ["H", "2i", 0.3718, 0.2542, 0.6838], ["H", "2i", 0.3761, 0.9177, 0.4673], ["Pb", "2i", 0.3647, 0.572, 0.2098], ["C", "2i", 0.0012, 0.147, 0.6294], ["C", "2i", 0.0553, 0.0919, 0.1445], ["C", "2i", 0.0689, 0.5412, 0.7272], ["C", "2i", 0.1017, 0.9313, 0.2051], ["C", "2i", 0.1523, 0.1617, -0.0074], ["C", "2i", 0.2973, 0.0714, 0.8966], ["C", "2i", 0.3349, 0.9098, 0.9658], ["C", "2i", 0.404, 0.1326, 0.7384], ["C", "2i", 0.4188, 0.1243, 0.2782], ["C", "2i", 0.457, 0.9649, 0.3456], ["C", "2i", 0.4789, 0.8095, 0.876], ["O", "2i", 0.4899, 0.3411, 0.0581], ["S", "2i", 0.2792, 0.5846, 0.6287]], "relaxed_in": "r²SCAN+rVV10", "starting_structure": "a measured one from the Crystallography Open Database"}, "values": {"electron_mass_mₑ": 8.5, "electron_masses_by_direction_mₑ": {"at 10° from a": 4.0, "at 10° from the normal to the ab plane": 12, "at 7° from the normal to the ac plane": 47}, "electron_density_of_states_mass_mₑ": 9.0, "effective_density_of_conduction_states_at_300_K_per_cm3": 6.8e+20, "conduction_bottom_at": "zone-boundary point k = (0, 0, 0.5)", "distance_to_the_next_conduction_band_eV": 0.2, "hole_mass_mₑ": 5.7, "hole_masses_by_direction_mₑ": {"at 4° from b": 2.9, "at 7° from [10−1]": 7.7, "at 12° from [101]": 18}, "hole_density_of_states_mass_mₑ": 5.8, "effective_density_of_valence_states_at_300_K_per_cm3": 3.5e+20, "valence_top_at": "zone-boundary point k = (0.5, 0.5, 0.5)", "distance_to_the_next_valence_band_eV": 0.0}, "ground_state": {"method": "r²SCAN+rVV10", "program": "dft", "energy_above_hull_meV_per_atom": 209, "magnetic_order": "none"}, "notes_on_the_results": {"on_the_method": {"known_error": "We have no test on crystals of molecules or on bands as narrow as its electrons' and holes', whose masses depend strongly on the functional, and whose real carriers often hop as small polarons."}}, "run_times": {"this_property": ["r²SCAN+rVV10 single point with band energies, 5 runs (48 atoms, 3×3×3 k-mesh): from 29 s (bands at 124 k-points) to 59 s (bands at 320 k-points) on 16 vCPUs (Intel Xeon), summing to 3.7 min.", "BoltzTraP2, band interpolation and Boltzmann transport (48 atoms, 5 bands, 444 irreducible k-points): 4 s on 4 vCPUs (Intel Xeon).", "Together these used 59 vCPU-minutes."]}}